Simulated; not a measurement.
{"formula": "AgPuRuO6", "space_group": "C2/c", "property": "Bader charges", "method": {"name": "r²SCAN+U (U = 1 eV on Pu), with Bader's analysis of the density", "program": "our DFT code", "known_error": "In our tests on over 100 crystals, our DFT code's and VASP's mean charges of an element differed by 0.01 e in the median, and by about 0.3 e at most, in perchlorates, where our DFT code's match a calculation with all the electrons."}, "notes": ["A Bader charge is not an oxidation state: in a salt it's usually smaller, and in an alloy it also counts how the atoms share the space.", "Our own script averages the atoms' charges, and gives any maximum of the density on a bond between two like atoms of a non-metal or metalloid to those atoms.", "The values leave out spin–orbit coupling.", "The remaining notes are on the crystal's structure and ground state.", "An order of f orbitals can distort a crystal far more here than it really does.", "The magnetic orders were compared without spin–orbit coupling, which is strong on Ru, and can change which is lowest.", "r²SCAN+U can choose the wrong magnetic order, or give one to a crystal that really has none."], "caution": "The crystal's structure or ground state is in some doubt; see the notes after the results.", "values": {"mean_charges_e": {"Ag": 1.07, "Pu": 2.57, "Ru": 2.07, "O": -0.95}, "mean_basin_volumes_Å3": {"Ag": 16.3, "Pu": 15.4, "Ru": 10.0, "O": 13.0}}, "structure": {"cell": {"a": 5.165, "b": 9.941, "c": 9.347, "beta": 90.61}, "sites": [["Ag", "4a", 0, 0, 0], ["Pu", "4e", 0, 0.3013, 0.25], ["Ru", "4e", 0, 0.6242, 0.25], ["O", "8f", 0.1583, 0.49, 0.3604], ["O", "8f", 0.1795, 0.2213, 0.8576], ["O", "8f", 0.2017, 0.1446, 0.3722]], "relaxed_in": "r²SCAN+U (U = 1 eV on Pu)", "starting_structure": "a calculated one from the Alexandria database"}, "ground_state": {"method": "r²SCAN+U", "program": "our DFT code", "energy_above_hull_meV_per_atom": 90, "magnetic_order": "antiferromagnetic"}, "notes_on_the_results": {"notes": ["The remaining notes are on the crystal's structure and ground state.", "The crystal's relaxation began in space group P-31c with 18 atoms in the primitive cell, and didn't keep that symmetry.", "The ground state's moments on plutonium are the spins alone, without the orbital moments that spin–orbit coupling brings. The real moments on plutonium, and their order, may be quite different, or they may vanish.", "The ground state's band edges weren't searched for again with spin–orbit coupling, so its gap with that may be too wide.", "The crystal has moments on Ru, which has no U, and in our tests on such compounds so narrow a gap in r²SCAN+U was typically a seventh of HSE06's."]}, "run_times": {"this_property": ["Our DFT code, r²SCAN+U single point with Bader charges (36 atoms, 80 k-points, spin-polarised): 3.2 min on 16 vCPUs (Intel Xeon)."]}}